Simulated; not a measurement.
{"formula": "V3CrAl", "space_group": "C2/m", "property": "electric field gradients and quadrupole couplings", "method": {"name": "r²SCAN", "program": "dft", "known_error": "In our tests on 74 crystals, none a known magnet or with a U, 83 quadrupole couplings lay typically 10% from the measured ones, but small ones can be far off, and in four salts with nearly degenerate d orbitals Fe's Mössbauer splittings were mostly 1.6 to 3 times too large."}, "notes": ["The gradients are for atoms at rest. Vzz is the tensor's principal value of largest size. A coupling is the size of eQVzz/h, for the isotope's tabulated quadrupole moment Q (Stone, IAEA, INDC(NDS)-0833, 2021). A site's number counts its element's sites in the structure's order.", "The gradients are those of the magnetic state, whose order, uneven filling of the orbitals or slight distortion can give a site a gradient or an asymmetry that the structure's symmetry forbids. Where it makes a site's atoms differ, the largest is given. An NQR line leaves out the hyperfine field of that order, which would split it.", "The remaining notes are on the crystal's structure and ground state.", "r²SCAN puts the magnetic metals Cr, Fe and Co too low in energy beside many of their compounds, so one that has been made can seem unstable, most of all where that element is among its competing phases.", "r²SCAN can give a metal moments that are too large, or that the real one lacks, and can choose the wrong order."], "caution": "Some of these results are doubtful; see the notes after them.", "values": {"sites": {"V1": {"Vzz_1e21_V_per_m2": 3.0, "asymmetry": 0.06, "isotope": "51V", "quadrupole_coupling_size_MHz": 3.77, "highest_NQR_line_MHz": 0.808}, "V2": {"Vzz_1e21_V_per_m2": 1.9, "asymmetry": 0.37, "isotope": "51V", "quadrupole_coupling_size_MHz": 2.38, "highest_NQR_line_MHz": 0.504}, "V3": {"Vzz_1e21_V_per_m2": 3.21, "asymmetry": 0.33, "isotope": "51V", "quadrupole_coupling_size_MHz": 4.04, "highest_NQR_line_MHz": 0.856}, "Cr": {"Vzz_1e21_V_per_m2": -1.88, "asymmetry": 0.65, "isotope": "53Cr", "quadrupole_coupling_size_MHz": 6.8, "highest_NQR_line_MHz": 3.63}, "Al": {"Vzz_1e21_V_per_m2": 1.49, "asymmetry": 0.38, "Vzz_axis": "along b", "isotope": "27Al", "quadrupole_coupling_size_MHz": 5.29, "highest_NQR_line_MHz": 1.54}}}, "structure": {"cell": {"a": 9.441, "b": 3.06, "c": 9.497, "beta": 88.98}, "sites": [["V", "4i", 0.0416, 0, 0.3538], ["V", "4i", 0.1476, 0, 0.0434], ["V", "4i", 0.3559, 0, 0.4614], ["Cr", "4i", 0.4671, 0, 0.1478], ["Al", "4i", 0.2432, 0, 0.7502]], "relaxed_in": "r²SCAN", "starting_structure": "a calculated one from the Alexandria database"}, "ground_state": {"method": "r²SCAN", "program": "dft", "energy_above_hull_meV_per_atom": 130, "magnetic_order": "antiferromagnetic"}, "notes_on_the_results": {"notes": ["By Löwdin's projections, Al's p orbital along the axis of Vzz holds 0.80 electrons, and the two across it 0.96 each on average. These counts move charge from anions to cations, so they compare only between sites with like neighbours, and to about 0.03 electron. In our tests an imbalance of under 0.2 electron followed the gradient poorly.", "At V1, V2, V3 and Cr, a coarser mesh of k-points may change the gradient by up to a quarter, or by 0.04 × 10²¹ V/m² where it is small."]}, "run_times": {"this_property": ["r²SCAN single point with electric field gradients, 2 runs (20 atoms, spin-polarised): 75 s (320 k-points) and 3.2 min (768 k-points) on 16 vCPUs (AMD EPYC).", "r²SCAN single point (20 atoms, 320 k-points, spin-polarised): 69 s on 16 vCPUs (AMD EPYC).", "Together these used 90 vCPU-minutes."]}}